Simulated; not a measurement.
{"formula": "Ti2PdPt", "space_group": "P4/mmm", "property": "electric field gradients and quadrupole couplings", "method": {"name": "r²SCAN", "program": "our DFT code", "known_error": "These runs use our DFT code's usual PAW data, as the ground state did."}, "notes": ["The gradients are for atoms at rest. Vzz is the tensor's principal value of largest size. A coupling is the size of eQVzz/h, for the isotope's tabulated quadrupole moment Q (Stone, IAEA, INDC(NDS)-0833, 2021).", "Spin–orbit coupling is left out, which can move the gradients at and beside Pt. In our tests it moved some heavy elements' by next to nothing, and Bi's in Bi₂Se₃ by over half.", "We haven't compared a gradient at Pt with measurement, so the known error doesn't cover it.", "The gradients are those of the magnetic state, whose order, uneven filling of the orbitals or slight distortion can give a site a gradient or an asymmetry that the structure's symmetry forbids. Where it makes a site's atoms differ, the largest is given. An NQR line leaves out the hyperfine field of that order, which would split it.", "The remaining notes are on the crystal's structure and ground state.", "r²SCAN can give a metal moments that are too large, or that the real one lacks, and can choose the wrong order."], "caution": "Some of these results are doubtful; see the notes after them.", "values": {"sites": {"Ti": {"Vzz_1e21_V_per_m2": -0.7, "asymmetry": 0.38, "isotope": "49Ti", "quadrupole_coupling_size_MHz": 4.17, "highest_NQR_line_MHz": 0.88}, "Pd": {"Vzz_1e21_V_per_m2": -0.68, "asymmetry": 0.0, "isotope": "105Pd", "quadrupole_coupling_size_MHz": 10.9, "highest_NQR_line_MHz": 3.27}, "Pt": {"Vzz_1e21_V_per_m2": -4.55, "asymmetry": 0.0, "Vzz_axis": "along c"}}}, "structure": {"cell": {"a": 4, "c": 3.849}, "sites": [["Ti", "2e", 0, 0.5, 0.5], ["Pd", "1a", 0, 0, 0], ["Pt", "1c", 0.5, 0.5, 0]], "relaxed_in": "r²SCAN", "starting_structure": "a calculated one from the Alexandria database"}, "ground_state": {"method": "r²SCAN", "program": "our DFT code", "energy_above_hull_meV_per_atom": 24, "magnetic_order": "antiferromagnetic"}, "notes_on_the_results": {"notes": ["By Löwdin's projections in our DFT code, Pt's d orbitals hold 8.94 electrons, and dxy + dx²−y² − (dxz + dyz)/2 − dz² is +0.03, with z along the axis of Vzz. These counts move charge from anions to cations, so they compare only between sites with like neighbours, and to about 0.03 electron. A positive imbalance makes Vzz more positive, but uneven p orbitals, which aren't counted, often outweigh it.", "The gradient at Pd and Pt is what is left of large parts that cancel. In our repeats of gradients over 0.3 × 10²¹ V/m² that passed our other checks, our DFT code's and VASP's sizes differed by over a quarter at 3 of 36 sites of Pd.", "At Ti and Pd, a coarser mesh of k-points may change the gradient by up to a quarter, or by 0.04 × 10²¹ V/m² where it is small."]}, "run_times": {"this_property": ["Our DFT code, r²SCAN single point with electric field gradients (8 atoms, 3,150 k-points, spin-polarised): 56 s on 16 vCPUs (Intel Xeon).", "Our DFT code, r²SCAN single point with electric field gradients on a coarser k-mesh as a check (8 atoms, 1,452 k-points, spin-polarised): 1.9 min on 4 vCPUs (Intel Xeon).", "Our DFT code, r²SCAN single point (8 atoms, 1,728 k-points, spin-polarised): 29 s on 16 vCPUs (AMD EPYC).", "Together these used 30 vCPU-minutes."]}}